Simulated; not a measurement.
{"formula": "Hf3TaC4", "space_group": "Cmmm", "property": "optical response and colour of a metal", "method": {"name": "r²SCAN", "program": "dft", "known_error": "In our tests on 21 metals, its reflectance near 633 nm missed the measured one by 4 percentage points in the median, but by 19 to 28 in copper, TiN and AuAl₂, and in an earlier test by 38 in VN."}, "notes": ["The spectrum is that of independent particles, without local fields or spin–orbit coupling. The free electrons' damping isn't calculated, but taken as 0.1 eV. The transitions between bands are smeared by 0.1 eV, and their lifetimes, which would smooth peaks and dips, are left out.", "A reflectance is a flat surface's at normal incidence, and the colour is that of its mirror reflection in daylight. They and ε are means over polarisations. The film is free-standing and has that mean ε, and the sunlight is AM1.5G. The sphere is far smaller than the wavelength, and a value for a range is a mean over photon energy. The dip is the lowest clear local minimum from 390 to 750 nm, and its place is only rough.", "The lowest plasmon is taken as the first energy at which ε₁ rises through zero with an ε₂ under 2, or under 5 if that zero is sharp. The strongest peak of energy loss can lie far higher. Over 8 eV ε₁ often grazes zero, so the plasmon can be many eV wide, and another zero could have counted. Its energy hasn't been tested against measurement."], "structure": {"cell": {"a": 6.501, "b": 9.166, "c": 3.245}, "sites": [["Hf", "2a", 0, 0, 0], ["Hf", "4f", 0.25, 0.25, 0.5], ["Ta", "2b", 0.5, 0, 0], ["C", "4h", 0.2569, 0, 0.5], ["C", "4i", 0, 0.2539, 0]], "relaxed_in": "r²SCAN", "starting_structure": "a calculated one from the Alexandria database"}, "values": {"unscreened_plasma_energy_of_free_electrons_eV": 5.49, "polarisation_of_plasmon_and_onset": "none, as they are those of the mean ε", "lowest_plasmon_eV": 21.99, "interband_onset_eV": null, "reflectance_percent": {"450 nm": 38, "550 nm": 38, "633 nm": 32, "650 nm": 31}, "permittivity_at_633_nm": {"ε1": 7.9, "ε2": 7.8}, "dip_in_reflectance": {"wavelength_nm": 740, "reflectance_percent": 29}, "interband_ε2": {"0.5 eV": 6.2, "0.75 eV": 7.9, "1 eV": 7.0, "1.25 eV": 6.1, "1.5 eV": 5.8, "2 eV": 7.8, "3 eV": 11, "5 eV": 10}, "colour_CIELAB": {"L*": 67, "a*": -4, "b*": -2, "C*": 4}, "sunlight_absorbed_by_an_opaque_piece_percent": 53, "daylight_through_a_10_nm_film_percent": 38, "width_of_hyperbolic_range_eV": 0.0, "absorption_of_a_small_sphere_in_water_um2_per_um3": {"400 to 700 nm": 12, "700 to 1350 nm": 13}, "mean_interband_ε2_from_800_to_2500_nm": 6.8}, "ground_state": {"method": "r²SCAN", "program": "dft", "energy_above_hull_meV_per_atom": 0, "magnetic_order": "none"}, "notes_on_the_results": {"notes": ["The free electrons' plasma energy is 5.49 eV (5.4 along a, 5.5 along b and 5.5 along c). The mean ε₁ first rises through zero at 1.46 eV, but with an ε₂ of 6.7 that is too damped to count as a plasmon. The lowest zero that is sharp, or has little loss, is the plasmon at 21.99 eV.", "Up to 8 eV, the mean ε₂ of the transitions between bands has local peaks of 7.8 at 0.8 eV, 11 at 3.5 eV and 11 at 5.2 eV. It is already over 1 at 0.3 eV, the lowest energy that is looked at, so no onset is given. A clear window, in which it stays under 1 just above the plasmon, is looked for only where the plasmon lies under 5 eV.", "Between 0.5 and 5 eV, a small sphere of it in water absorbs with its most prominent peak at 1.36 eV, where its cross-section for each volume is 20 μm² per μm³ and ε is −2.6 + 6.9i for the polarisation that absorbs most. By 5 eV that cross-section has risen further, to 33. The sphere's plasmon needs ε₁ near −3.5 and a small ε₂.", "From 7.52 eV to 8 eV, the highest that is looked at, ε₁ is negative for one polarisation and positive for another. But to count as hyperbolic it has to be larger in size than ε₂ in both, and no such range is 0.05 eV wide. Within that stretch it comes nearest at 7.68 eV, where ε is 0.59 + 7.3i along a, 0.70 + 7.5i along b and −0.55 + 7.7i along c."]}, "run_times": {"this_property": ["r²SCAN single point with independent-particle optics (8 atoms, 600 k-points, 52 empty bands): 28 min on 4 vCPUs (AMD EPYC)."]}}